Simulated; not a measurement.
{"formula": "TaVAl", "space_group": "Imma", "property": "plasma frequency and Fermi velocity", "method": {"name": "r²SCAN", "program": "The DFT code and BoltzTraP2 26.3.1", "known_error": "In our tests on 28 metals, its plasma frequencies missed the measured ones by 13% in the median and were mostly too high, most of all in the magnets Fe and FeSn, at 1.7 and 2.6 times the measured."}, "notes": ["BoltzTraP2 interpolated the bands from 490 irreducible k-points. The sums over the Fermi surface are at 300 K, without spin–orbit coupling. The plasma frequency is Drude's, unscreened. All electrons are taken to have one mean free path λ, which isn't calculated. Correlations that make electrons heavier are left out.", "These are the figures of the magnetic order that is given, and can change much with that order."], "caution": "The crystal's structure or ground state is in some doubt; see the notes after the results.", "structure": {"cell": {"a": 4.975, "b": 5.081, "c": 7.325}, "sites": [["Ta", "4e", 0, 0.25, 0.6268], ["V", "4c", 0.25, 0.25, 0.25], ["Al", "4a", 0, 0, 0]], "relaxed_in": "r²SCAN", "starting_structure": "a calculated one from the Alexandria database"}, "values": {"plasma_frequency_eV": 3.32, "rms_fermi_velocity_1e5_m_per_s": 3.12, "resistivity_times_mean_free_path_1e-16_ohm_m2": 15.3, "lowest_plasma_frequency_eV": 2.68, "highest_plasma_frequency_eV": 3.88, "resistivity_times_mean_free_path_along_best_axis_1e-16_ohm_m2": 10.9, "resistivity_times_mean_free_path_along_worst_axis_1e-16_ohm_m2": 21.8}, "ground_state": {"method": "r²SCAN", "program": "dft", "energy_above_hull_meV_per_atom": 70, "magnetic_order": "antiferromagnetic"}, "notes_on_the_results": {"notes": ["The plasma frequency is 3.88 eV along b, 3.31 along c and 2.68 along a, with a root mean square of 3.32. On their own k-mesh, these sums have 0.67 states per eV and atom at the Fermi level.", "The resistivity times λ is 10.9 × 10⁻¹⁶ Ω m² along b, 17.2 along c and 21.8 along a, with a harmonic mean of 15.3.", "The remaining notes are on the crystal's structure and ground state.", "Another structure of this formula, one built by analogy with a form of TaZnAl, in space group Amm2, lies 9 meV per atom below the crystal.", "Only some starts reach its moments, and DFT often gives such a metal moments that the real one lacks, so this one's may not be real."]}, "run_times": {"this_property": ["r²SCAN single point with band energies, 5 runs (12 atoms, 480 k-points, spin-polarised): from 30 s (bands at 80 k-points) to 48 s (bands at 490 k-points) on 16 vCPUs (AMD EPYC), summing to 3.1 min.", "BoltzTraP2, band interpolation and Boltzmann transport, 3 runs (12 atoms): from 5 s (18 bands, 200 irreducible k-points) to 6 s (18 bands, 490 irreducible k-points) on 4 vCPUs (Intel Xeon), summing to 17 s.", "Together these used 50 vCPU-minutes."]}}